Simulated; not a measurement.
{"material": "amorphous Zr₀.₆Ge₀.₄O₂ on 4H-SiC", "family": "amorphous insulators on GaN and silicon carbide", "design": {"channel": "4H-SiC", "host": "Zr", "guest": "Ge", "share": 0.4, "nitrogen": 0}, "what": "one periodic stack of amorphous Zr₀.₆Ge₀.₄O₂ and 4H-SiC(0001), with two interfaces", "formula": "Zr20C120Ge13H24O78Si120", "method": "Quenched from the melt with the learned potential PET-MAD, and partly relaxed in r²SCAN with the channel's inner planes held. The barriers use this stack's line-up, HSE06 edges for the channel, and dielectric-dependent PBE0 edges for the vibrating glass. The channel is two mirrored halves, whose backs are capped with hydrogen and face each other across a gap.", "check_against_measurements": {"summary": "Barriers for holes were compared with 18 photoemission values from three groups, mostly of simple oxides on GaN. A change of insulator within one group's values was 0.63 eV off, against 1.03 eV for predicting no change, but among the metal oxides alone it was hardly better than predicting no change. Barriers for electrons failed the same check (1.6 eV off, no better than no change), and oxynitrides, the interface's own dipole and the other properties are unchecked.", "properties": {"barrier for holes": {"bar": "missed, with an error in a change of 0.63 eV, where 0.5 was allowed and predicting no change gives 1.03", "least_change_taken_as_resolved": "0.65 eV"}}, "failed": {"barrier for electrons": "an error in a change of 1.63 eV, against a bar of 0.50 and 1.60 for predicting no change"}}, "known_limit": "Against 12 measured cases on GaN and SiC, ten of this method's conduction edges were within about 0.8 eV, as often high as low. MgO's was about 3 eV too low, and that of an oxide of Al and Ti 1.5 eV too high. So a change in the barrier for electrons between insulators was no better than predicting none.", "caveats": ["By our own rule, a cell is partly crystallised if its cations' strongest Bragg peak is over half a perfect crystal's. Glassy ones have 0.15 to 0.4 of it, and some lie between.", "The hybrid's gaps of these glasses can miss those of real films by about 2 eV either way. Silica's is 9.9 eV against a measured 8.9 (Afanas'ev and Stesmans, 2000), and MgO's barriers on GaN are 2.3 eV for holes and 0.1 for electrons, against a measured 1.2 and 2.8 (Supardan and colleagues, 2019)."], "quench_ps": 13.8, "partly_crystallised": false, "strongest_bragg_peak_of_the_cations": 0.23, "barriers_ev": {"electrons": 0.464, "holes": 2.521}, "r2scan_gap_at_one_k_point_ev": 2.655, "largest_force_left_ev_angstrom": 0.147, "structure_from_learned_potential": {"lattice_angstrom": [[9.228, 5.328, 0.0], [-9.228, 5.328, 0.0], [0.0, 0.0, 44.672]], "sites_fractional": [["Si", 0.9964, 0.4969, 0.6132], ["Si", 0.1694, 0.8333, 0.6148], ["Si", 0.0, 0.0, 0.6133], ["Si", 0.1669, 0.3337, 0.6147], ["Si", 0.3316, 0.6678, 0.6158], ["Si", 0.3363, 0.1681, 0.6139], ["Si", 0.5013, 0.5059, 0.6152], ["Si", 0.6641, 0.8365, 0.6127], ["Si", 0.5019, 0.0041, 0.6136], ["Si", 0.6688, 0.3338, 0.613], ["Si", 0.8351, 0.6721, 0.6135], ["Si", 0.8338, 0.1664, 0.6134], ["C", 0.1654, 0.6654, 0.6005], ["C", 0.3341, 0.0007, 0.5997], ["C", 0.1681, 0.1673, 0.6005], ["C", 0.3331, 0.5021, 0.6008], ["C", 0.4963, 0.8346, 0.5998], ["C", 0.5021, 0.3373, 0.6005], ["C", 0.667, 0.6697, 0.5997], ["C", 0.8339, 0.0006, 0.5991], ["C", 0.6677, 0.1677, 0.5988], ["C", 0.8321, 0.5025, 0.5997], ["C", 0.0037, 0.8353, 0.5997], ["C", 0.0005, 0.3323, 0.5994], ["Si", 0.1668, 0.6665, 0.5577], ["Si", 0.3333, 0.9998, 0.5574], ["Si", 0.1669, 0.1668, 0.5576], ["Si", 0.3332, 0.5006, 0.5579], ["Si", 0.4988, 0.8334, 0.5574], ["Si", 0.5004, 0.3344, 0.5576], ["Si", 0.6665, 0.6669, 0.5574], ["Si", 0.8335, 0.0001, 0.5571], ["Si", 0.6667, 0.1665, 0.5569], ["Si", 0.8328, 0.5004, 0.5572], ["Si", 0.0009, 0.8337, 0.5573], ["Si", 0.0003, 0.333, 0.5573], ["C", 0.1667, 0.5, 0.5431], ["C", 0.3333, 0.8333, 0.5431], ["C", 0.1667, 1.0, 0.5431], ["C", 0.3333, 0.3333, 0.5431], ["C", 0.5, 0.6667, 0.5431], ["C", 0.5, 0.1667, 0.5431], ["C", 0.6667, 0.5, 0.5431], ["C", 0.8333, 0.8333, 0.5431], ["C", 0.6667, 1.0, 0.5431], ["C", 0.8333, 0.3333, 0.5431], ["C", 0.0, 0.6667, 0.5431], ["C", 0.0, 0.1667, 0.5431], ["Si", 0.1667, 0.5, 0.5007], ["Si", 0.3333, 0.8333, 0.5007], ["Si", 0.1667, 1.0, 0.5007], ["Si", 0.3333, 0.3333, 0.5007], ["Si", 0.5, 0.6667, 0.5007], ["Si", 0.5, 0.1667, 0.5007], ["Si", 0.6667, 0.5, 0.5007], ["Si", 0.8333, 0.8333, 0.5007], ["Si", 0.6667, 1.0, 0.5007], ["Si", 0.8333, 0.3333, 0.5007], ["Si", 0.0, 0.6667, 0.5007], ["Si", 0.0, 0.1667, 0.5007], ["C", 0.1667, 0.6667, 0.4866], ["C", 0.3333, 0.0, 0.4866], ["C", 0.1667, 0.1667, 0.4866], ["C", 0.3333, 0.5, 0.4866], ["C", 0.5, 0.8333, 0.4866], ["C", 0.5, 0.3333, 0.4866], ["C", 0.6667, 0.6667, 0.4866], ["C", 0.8333, 0.0, 0.4866], ["C", 0.6667, 0.1667, 0.4866], ["C", 0.8333, 0.5, 0.4866], ["C", 0.0, 0.8333, 0.4866], ["C", 0.0, 0.3333, 0.4866], ["Si", 0.1667, 0.6667, 0.4444], ["Si", 0.3333, 0.0, 0.4444], ["Si", 0.1667, 0.1667, 0.4444], ["Si", 0.3333, 0.5, 0.4444], ["Si", 0.5, 0.8333, 0.4444], ["Si", 0.5, 0.3333, 0.4444], ["Si", 0.6667, 0.6667, 0.4444], ["Si", 0.8333, 0.0, 0.4444], ["Si", 0.6667, 0.1667, 0.4444], ["Si", 0.8333, 0.5, 0.4444], ["Si", 0.0, 0.8333, 0.4444], ["Si", 0.0, 0.3333, 0.4444], ["C", 1.0, 0.5, 0.4304], ["C", 0.1667, 0.8333, 0.4304], ["C", 0.0, 0.0, 0.4304], ["C", 0.1667, 0.3333, 0.4304], ["C", 0.3333, 0.6667, 0.4304], ["C", 0.3333, 0.1667, 0.4304], ["C", 0.5, 0.5, 0.4304], ["C", 0.6667, 0.8333, 0.4304], ["C", 0.5, 1.0, 0.4304], ["C", 0.6667, 0.3333, 0.4304], ["C", 0.8333, 0.6667, 0.4304], ["C", 0.8333, 0.1667, 0.4304], ["Si", 1.0, 0.5, 0.388], ["Si", 0.1667, 0.8333, 0.388], ["Si", 0.0, 0.0, 0.388], ["Si", 0.1667, 0.3333, 0.388], ["Si", 0.3333, 0.6667, 0.388], ["Si", 0.3333, 0.1667, 0.388], ["Si", 0.5, 0.5, 0.388], ["Si", 0.6667, 0.8333, 0.388], ["Si", 0.5, 1.0, 0.388], ["Si", 0.6667, 0.3333, 0.388], ["Si", 0.8333, 0.6667, 0.388], ["Si", 0.8333, 0.1667, 0.388], ["C", 0.1667, 0.6667, 0.3739], ["C", 0.3333, 0.0, 0.3739], ["C", 0.1667, 0.1667, 0.3739], ["C", 0.3333, 0.5, 0.3739], ["C", 0.5, 0.8333, 0.3739], ["C", 0.5, 0.3333, 0.3739], ["C", 0.6667, 0.6667, 0.3739], ["C", 0.8333, 0.0, 0.3739], ["C", 0.6667, 0.1667, 0.3739], ["C", 0.8333, 0.5, 0.3739], ["C", 0.0, 0.8333, 0.3739], ["C", 0.0, 0.3333, 0.3739], ["H", 0.1667, 0.6667, 0.3499], ["H", 0.3333, 0.0, 0.3499], ["H", 0.1667, 0.1667, 0.3499], ["H", 0.3333, 0.5, 0.3499], ["H", 0.5, 0.8333, 0.3499], ["H", 0.5, 0.3333, 0.3499], ["H", 0.6667, 0.6667, 0.3499], ["H", 0.8333, 0.0, 0.3499], ["H", 0.6667, 0.1667, 0.3499], ["H", 0.8333, 0.5, 0.3499], ["H", 0.0, 0.8333, 0.3499], ["H", 0.0, 0.3333, 0.3499], ["Si", 1.0, 0.5016, 0.0002], ["Si", 0.1702, 0.8389, 0.0019], ["Si", 0.9995, 0.9996, 0.0003], ["Si", 0.1596, 0.3283, 0.9977], ["Si", 0.3344, 0.6716, 0.999], ["Si", 0.3371, 0.1715, 0.9986], ["Si", 0.4999, 0.5015, 0.998], ["Si", 0.6652, 0.8362, 0.9996], ["Si", 0.4994, 0.0043, 0.0018], ["Si", 0.6668, 0.3394, 0.999], ["Si", 0.8377, 0.6687, 0.9983], ["Si", 0.832, 0.1686, 0.0008], ["C", 0.1681, 0.6689, 0.0139], ["C", 0.3354, 0.0063, 0.015], ["C", 0.1668, 0.167, 0.013], ["C", 0.3298, 0.4993, 0.0112], ["C", 0.5, 0.8356, 0.0148], ["C", 0.5008, 0.3372, 0.0139], ["C", 0.668, 0.669, 0.0121], ["C", 0.8332, 0.001, 0.0139], ["C", 0.6674, 0.1721, 0.0137], ["C", 0.8332, 0.5025, 0.014], ["C", 0.9993, 0.8349, 0.0143], ["C", 0.9998, 0.3339, 0.0141], ["Si", 0.1672, 0.6668, 0.0562], ["Si", 0.3338, 0.0016, 0.0567], ["Si", 0.1669, 0.1669, 0.0558], ["Si", 0.3323, 0.4994, 0.0552], ["Si", 0.4998, 0.8333, 0.0566], ["Si", 0.5003, 0.3341, 0.0559], ["Si", 0.667, 0.6668, 0.0554], ["Si", 0.8333, 0.9999, 0.0564], ["Si", 0.667, 0.1682, 0.0563], ["Si", 0.8329, 0.5004, 0.0561], ["Si", 0.9993, 0.8334, 0.0564], ["Si", 0.0004, 0.3335, 0.0562], ["C", 0.1667, 0.5, 0.0703], ["C", 0.3333, 0.8333, 0.0703], ["C", 0.1667, 1.0, 0.0703], ["C", 0.3333, 0.3333, 0.0703], ["C", 0.5, 0.6667, 0.0703], ["C", 0.5, 0.1667, 0.0703], ["C", 0.6667, 0.5, 0.0703], ["C", 0.8333, 0.8333, 0.0703], ["C", 0.6667, 1.0, 0.0703], ["C", 0.8333, 0.3333, 0.0703], ["C", 0.0, 0.6667, 0.0703], ["C", 0.0, 0.1667, 0.0703], ["Si", 0.1667, 0.5, 0.1127], ["Si", 0.3333, 0.8333, 0.1127], ["Si", 0.1667, 1.0, 0.1127], ["Si", 0.3333, 0.3333, 0.1127], ["Si", 0.5, 0.6667, 0.1127], ["Si", 0.5, 0.1667, 0.1127], ["Si", 0.6667, 0.5, 0.1127], ["Si", 0.8333, 0.8333, 0.1127], ["Si", 0.6667, 1.0, 0.1127], ["Si", 0.8333, 0.3333, 0.1127], ["Si", 0.0, 0.6667, 0.1127], ["Si", 0.0, 0.1667, 0.1127], ["C", 0.1667, 0.6667, 0.1268], ["C", 0.3333, 0.0, 0.1268], ["C", 0.1667, 0.1667, 0.1268], ["C", 0.3333, 0.5, 0.1268], ["C", 0.5, 0.8333, 0.1268], ["C", 0.5, 0.3333, 0.1268], ["C", 0.6667, 0.6667, 0.1268], ["C", 0.8333, 0.0, 0.1268], ["C", 0.6667, 0.1667, 0.1268], ["C", 0.8333, 0.5, 0.1268], ["C", 0.0, 0.8333, 0.1268], ["C", 0.0, 0.3333, 0.1268], ["Si", 0.1667, 0.6667, 0.1691], ["Si", 0.3333, 0.0, 0.1691], ["Si", 0.1667, 0.1667, 0.1691], ["Si", 0.3333, 0.5, 0.1691], ["Si", 0.5, 0.8333, 0.1691], ["Si", 0.5, 0.3333, 0.1691], ["Si", 0.6667, 0.6667, 0.1691], ["Si", 0.8333, 0.0, 0.1691], ["Si", 0.6667, 0.1667, 0.1691], ["Si", 0.8333, 0.5, 0.1691], ["Si", 0.0, 0.8333, 0.1691], ["Si", 0.0, 0.3333, 0.1691], ["C", 1.0, 0.5, 0.1831], ["C", 0.1667, 0.8333, 0.1831], ["C", 0.0, 0.0, 0.1831], ["C", 0.1667, 0.3333, 0.1831], ["C", 0.3333, 0.6667, 0.1831], ["C", 0.3333, 0.1667, 0.1831], ["C", 0.5, 0.5, 0.1831], ["C", 0.6667, 0.8333, 0.1831], ["C", 0.5, 1.0, 0.1831], ["C", 0.6667, 0.3333, 0.1831], ["C", 0.8333, 0.6667, 0.1831], ["C", 0.8333, 0.1667, 0.1831], ["Si", 1.0, 0.5, 0.2255], ["Si", 0.1667, 0.8333, 0.2255], ["Si", 0.0, 0.0, 0.2255], ["Si", 0.1667, 0.3333, 0.2255], ["Si", 0.3333, 0.6667, 0.2255], ["Si", 0.3333, 0.1667, 0.2255], ["Si", 0.5, 0.5, 0.2255], ["Si", 0.6667, 0.8333, 0.2255], ["Si", 0.5, 1.0, 0.2255], ["Si", 0.6667, 0.3333, 0.2255], ["Si", 0.8333, 0.6667, 0.2255], ["Si", 0.8333, 0.1667, 0.2255], ["C", 0.1667, 0.6667, 0.2396], ["C", 0.3333, 0.0, 0.2396], ["C", 0.1667, 0.1667, 0.2396], ["C", 0.3333, 0.5, 0.2396], ["C", 0.5, 0.8333, 0.2396], ["C", 0.5, 0.3333, 0.2396], ["C", 0.6667, 0.6667, 0.2396], ["C", 0.8333, 0.0, 0.2396], ["C", 0.6667, 0.1667, 0.2396], ["C", 0.8333, 0.5, 0.2396], ["C", 0.0, 0.8333, 0.2396], ["C", 0.0, 0.3333, 0.2396], ["H", 0.1667, 0.6667, 0.2635], ["H", 0.3333, 0.0, 0.2635], ["H", 0.1667, 0.1667, 0.2635], ["H", 0.3333, 0.5, 0.2635], ["H", 0.5, 0.8333, 0.2635], ["H", 0.5, 0.3333, 0.2635], ["H", 0.6667, 0.6667, 0.2635], ["H", 0.8333, 0.0, 0.2635], ["H", 0.6667, 0.1667, 0.2635], ["H", 0.8333, 0.5, 0.2635], ["H", 0.0, 0.8333, 0.2635], ["H", 0.0, 0.3333, 0.2635], ["O", 0.912, 0.0946, 0.9089], ["Zr", 0.8566, 0.472, 0.9308], ["O", 0.8266, 0.1625, 0.6499], ["O", 0.3317, 0.1971, 0.8376], ["Zr", 0.1361, 0.3015, 0.6947], ["O", 0.1275, 0.6129, 0.8527], ["O", 0.6662, 0.3523, 0.9617], ["O", 0.3836, 0.0225, 0.7013], ["O", 0.5996, 0.631, 0.7283], ["O", 0.3608, 0.9248, 0.8632], ["O", 0.9152, 0.3553, 0.9074], ["Zr", 0.8619, 0.2174, 0.736], ["O", 0.5714, 0.1504, 0.7573], ["O", 0.6406, 0.1583, 0.8708], ["O", 0.3523, 0.1694, 0.6503], ["Zr", 0.5568, 0.3041, 0.8647], ["O", 0.8424, 0.6878, 0.6501], ["O", 0.0862, 0.308, 0.7463], ["O", 0.5048, 0.5268, 0.6516], ["Zr", 0.1243, 0.1459, 0.7596], ["O", 0.9957, 0.8555, 0.7071], ["O", 0.4795, 0.7124, 0.8556], ["O", 0.6875, 0.6775, 0.7838], ["Ge", 0.9706, 0.1466, 0.9453], ["O", 0.4943, 0.8331, 0.6956], ["O", 0.8858, 0.4184, 0.7505], ["Ge", 0.9523, 0.5762, 0.7268], ["Ge", 0.3034, 0.0351, 0.8127], ["O", 0.6714, 0.405, 0.9036], ["O", 0.3911, 0.7605, 0.7574], ["Zr", 0.7146, 0.0023, 0.6837], ["O", 0.6992, 0.9911, 0.7347], ["Ge", 0.1111, 0.472, 0.8306], ["Zr", 0.5522, 0.9548, 0.7675], ["O", 0.7242, 0.2002, 0.6979], ["Ge", 0.3959, 0.983, 0.9011], ["O", 0.1767, 0.8562, 0.9663], ["O", 0.2341, 0.4143, 0.8447], ["O", 0.2226, 0.8492, 0.9111], ["Zr", 0.8744, 0.893, 0.8716], ["O", 0.3529, 0.6952, 0.9621], ["Zr", 0.1081, 0.7761, 0.8675], ["O", 0.9925, 0.4962, 0.9644], ["Zr", 0.4325, 0.1938, 0.7342], ["O", 0.3093, 0.5119, 0.7077], ["O", 0.0453, 0.9277, 0.8951], ["Zr", 0.2432, 0.5538, 0.7539], ["O", 0.8977, 0.6752, 0.7491], ["O", 0.5017, 0.494, 0.9615], ["O", 0.1449, 0.9063, 0.8291], ["Ge", 0.7799, 0.6626, 0.8205], ["O", 0.9794, 0.4818, 0.649], ["O", 0.9936, 0.9943, 0.6504], ["O", 0.9213, 0.9828, 0.7664], ["Zr", 0.0374, 0.8297, 0.935], ["Ge", 0.4932, 0.1682, 0.6714], ["Ge", 0.5478, 0.6071, 0.8723], ["O", 0.4526, 0.4354, 0.8909], ["O", 0.2445, 0.2039, 0.7219], ["Zr", 0.494, 0.3452, 0.9334], ["O", 0.5295, 0.3022, 0.6987], ["O", 0.9918, 0.9983, 0.9619], ["O", 0.4984, 0.0014, 0.9651], ["Zr", 0.8498, 0.2082, 0.8768], ["O", 0.9375, 0.315, 0.8373], ["O", 0.6954, 0.7427, 0.8924], ["Zr", 0.7244, 0.3441, 0.7868], ["O", 0.507, 0.0192, 0.6514], ["O", 0.2807, 0.096, 0.7763], ["O", 0.3339, 0.6769, 0.6529], ["Zr", 0.8211, 0.8007, 0.7382], ["O", 0.8327, 0.1605, 0.964], ["O", 0.826, 0.541, 0.8046], ["O", 0.6716, 0.3169, 0.6504], ["O", 0.4317, 0.9779, 0.8077], ["Ge", 0.9106, 0.8403, 0.6735], ["O", 0.1311, 0.297, 0.9606], ["O", 0.9711, 0.6547, 0.9083], ["O", 0.6536, 0.8452, 0.9625], ["Ge", 0.5042, 0.855, 0.9483], ["O", 0.1817, 0.8314, 0.6516], ["Ge", 0.5481, 0.5362, 0.7629], ["O", 0.1426, 0.5224, 0.7932], ["O", 0.6354, 0.9185, 0.8044], ["O", 0.8382, 0.8565, 0.8237], ["O", 0.7513, 0.0009, 0.855], ["O", 0.616, 0.5388, 0.8429], ["Zr", 0.5003, 0.6481, 0.6854], ["O", 0.5145, 0.9137, 0.911], ["O", 0.8973, 0.7142, 0.855], ["O", 0.3535, 0.1878, 0.9622], ["Zr", 0.5336, 0.9149, 0.8447], ["O", 0.6541, 0.8464, 0.6488], ["O", 0.6069, 0.2769, 0.8233], ["Zr", 0.863, 0.055, 0.811], ["O", 0.8071, 0.1807, 0.7832], ["O", 0.3674, 0.474, 0.7702], ["Ge", 0.1848, 0.2344, 0.8377], ["O", 0.1457, 0.6653, 0.72], ["O", 0.8612, 0.6747, 0.9616], ["Ge", 0.8468, 0.3674, 0.6759], ["O", 0.0139, 0.1157, 0.8535], ["O", 0.7516, 0.8199, 0.6939], ["O", 0.8405, 0.5111, 0.6957], ["O", 0.4231, 0.16, 0.9017], ["O", 0.1003, 0.1972, 0.802], ["O", 0.993, 0.3748, 0.6997], ["Zr", 0.2935, 0.8077, 0.6855], ["O", 0.9337, 0.1127, 0.7043], ["O", 0.1659, 0.3258, 0.6512], ["O", 0.5698, 0.3827, 0.7622]]}, "structure_after_r2scan": {"lattice_angstrom": [[9.228, 5.328, 0.0], [-9.228, 5.328, 0.0], [0.0, 0.0, 44.672]], "sites_fractional": [["Si", 0.9965, 0.4956, 0.6132], ["Si", 0.1691, 0.8318, 0.6146], ["Si", 0.9992, 0.9982, 0.6133], ["Si", 0.1663, 0.3319, 0.6145], ["Si", 0.3315, 0.6659, 0.6154], ["Si", 0.3353, 0.1662, 0.6138], ["Si", 0.5011, 0.504, 0.6149], ["Si", 0.6645, 0.8355, 0.6126], ["Si", 0.5015, 0.0022, 0.6132], ["Si", 0.6677, 0.3316, 0.613], ["Si", 0.8349, 0.6698, 0.6134], ["Si", 0.8336, 0.1663, 0.6134], ["C", 0.1653, 0.6641, 0.6004], ["C", 0.3337, 0.9994, 0.5997], ["C", 0.1674, 0.1655, 0.6005], ["C", 0.3329, 0.5002, 0.6007], ["C", 0.4966, 0.8331, 0.5997], ["C", 0.5013, 0.3356, 0.6006], ["C", 0.6672, 0.6686, 0.5998], ["C", 0.8339, 0.0004, 0.5993], ["C", 0.6675, 0.1663, 0.5988], ["C", 0.8317, 0.5007, 0.5998], ["C", 0.0031, 0.8338, 0.5998], ["C", 0.0004, 0.3315, 0.5994], ["Si", 0.1666, 0.6661, 0.5577], ["Si", 0.3332, 0.9995, 0.5573], ["Si", 0.1667, 0.1663, 0.5576], ["Si", 0.333, 0.5002, 0.5578], ["Si", 0.4987, 0.8331, 0.5573], ["Si", 0.5004, 0.3341, 0.5576], ["Si", 0.6666, 0.6667, 0.5574], ["Si", 0.8335, 0.0002, 0.5571], ["Si", 0.6667, 0.1663, 0.5569], ["Si", 0.8326, 0.5, 0.5572], ["Si", 0.0009, 0.8334, 0.5573], ["Si", 0.0002, 0.3328, 0.5573], ["C", 0.1667, 0.5, 0.5431], ["C", 0.3333, 0.8333, 0.5431], ["C", 0.1667, 1.0, 0.5431], ["C", 0.3333, 0.3333, 0.5431], ["C", 0.5, 0.6667, 0.5431], ["C", 0.5, 0.1667, 0.5431], ["C", 0.6667, 0.5, 0.5431], ["C", 0.8333, 0.8333, 0.5431], ["C", 0.6667, 1.0, 0.5431], ["C", 0.8333, 0.3333, 0.5431], ["C", 0.0, 0.6667, 0.5431], ["C", 0.0, 0.1667, 0.5431], ["Si", 0.1667, 0.5, 0.5007], ["Si", 0.3333, 0.8333, 0.5007], ["Si", 0.1667, 1.0, 0.5007], ["Si", 0.3333, 0.3333, 0.5007], ["Si", 0.5, 0.6667, 0.5007], ["Si", 0.5, 0.1667, 0.5007], ["Si", 0.6667, 0.5, 0.5007], ["Si", 0.8333, 0.8333, 0.5007], ["Si", 0.6667, 1.0, 0.5007], ["Si", 0.8333, 0.3333, 0.5007], ["Si", 0.0, 0.6667, 0.5007], ["Si", 0.0, 0.1667, 0.5007], ["C", 0.1667, 0.6667, 0.4866], ["C", 0.3333, 0.0, 0.4866], ["C", 0.1667, 0.1667, 0.4866], ["C", 0.3333, 0.5, 0.4866], ["C", 0.5, 0.8333, 0.4866], ["C", 0.5, 0.3333, 0.4866], ["C", 0.6667, 0.6667, 0.4866], ["C", 0.8333, 0.0, 0.4866], ["C", 0.6667, 0.1667, 0.4866], ["C", 0.8333, 0.5, 0.4866], ["C", 0.0, 0.8333, 0.4866], ["C", 0.0, 0.3333, 0.4866], ["Si", 0.1667, 0.6667, 0.4444], ["Si", 0.3333, 0.0, 0.4444], ["Si", 0.1667, 0.1667, 0.4444], ["Si", 0.3333, 0.5, 0.4444], ["Si", 0.5, 0.8333, 0.4444], ["Si", 0.5, 0.3333, 0.4444], ["Si", 0.6667, 0.6667, 0.4444], ["Si", 0.8333, 0.0, 0.4444], ["Si", 0.6667, 0.1667, 0.4444], ["Si", 0.8333, 0.5, 0.4444], ["Si", 0.0, 0.8333, 0.4444], ["Si", 0.0, 0.3333, 0.4444], ["C", 1.0, 0.5, 0.4304], ["C", 0.1667, 0.8333, 0.4304], ["C", 0.0, 0.0, 0.4304], ["C", 0.1667, 0.3333, 0.4304], ["C", 0.3333, 0.6667, 0.4304], ["C", 0.3333, 0.1667, 0.4304], ["C", 0.5, 0.5, 0.4304], ["C", 0.6667, 0.8333, 0.4304], ["C", 0.5, 1.0, 0.4304], ["C", 0.6667, 0.3333, 0.4304], ["C", 0.8333, 0.6667, 0.4304], ["C", 0.8333, 0.1667, 0.4304], ["Si", 1.0, 0.5, 0.388], ["Si", 0.1667, 0.8333, 0.388], ["Si", 0.0, 0.0, 0.388], ["Si", 0.1667, 0.3333, 0.388], ["Si", 0.3333, 0.6667, 0.388], ["Si", 0.3333, 0.1667, 0.388], ["Si", 0.5, 0.5, 0.388], ["Si", 0.6667, 0.8333, 0.388], ["Si", 0.5, 1.0, 0.388], ["Si", 0.6667, 0.3333, 0.388], ["Si", 0.8333, 0.6667, 0.388], ["Si", 0.8333, 0.1667, 0.388], ["C", 0.1667, 0.6667, 0.3739], ["C", 0.3333, 0.0, 0.3739], ["C", 0.1667, 0.1667, 0.3739], ["C", 0.3333, 0.5, 0.3739], ["C", 0.5, 0.8333, 0.3739], ["C", 0.5, 0.3333, 0.3739], ["C", 0.6667, 0.6667, 0.3739], ["C", 0.8333, 0.0, 0.3739], ["C", 0.6667, 0.1667, 0.3739], ["C", 0.8333, 0.5, 0.3739], ["C", 0.0, 0.8333, 0.3739], ["C", 0.0, 0.3333, 0.3739], ["H", 0.1667, 0.6667, 0.3499], ["H", 0.3333, 0.0, 0.3499], ["H", 0.1667, 0.1667, 0.3499], ["H", 0.3333, 0.5, 0.3499], ["H", 0.5, 0.8333, 0.3499], ["H", 0.5, 0.3333, 0.3499], ["H", 0.6667, 0.6667, 0.3499], ["H", 0.8333, 0.0, 0.3499], ["H", 0.6667, 0.1667, 0.3499], ["H", 0.8333, 0.5, 0.3499], ["H", 0.0, 0.8333, 0.3499], ["H", 0.0, 0.3333, 0.3499], ["Si", 0.9996, 0.4994, 0.0003], ["Si", 0.1694, 0.8367, 0.0017], ["Si", 0.9992, 0.9976, 0.0005], ["Si", 0.1595, 0.3266, 0.9977], ["Si", 0.3339, 0.6693, 0.9991], ["Si", 0.3362, 0.1691, 0.9988], ["Si", 0.4994, 0.4993, 0.998], ["Si", 0.6654, 0.8343, 0.9997], ["Si", 0.4989, 0.0021, 0.0016], ["Si", 0.6665, 0.337, 0.9994], ["Si", 0.837, 0.6667, 0.9985], ["Si", 0.8317, 0.1666, 0.0008], ["C", 0.1675, 0.6671, 0.0138], ["C", 0.3348, 0.0039, 0.0148], ["C", 0.1667, 0.1655, 0.013], ["C", 0.3297, 0.4976, 0.0111], ["C", 0.4999, 0.8339, 0.0146], ["C", 0.5005, 0.3354, 0.0138], ["C", 0.6676, 0.6671, 0.0119], ["C", 0.8329, 0.9993, 0.0139], ["C", 0.6668, 0.1698, 0.0135], ["C", 0.8331, 0.5007, 0.0139], ["C", 0.9992, 0.8331, 0.0143], ["C", 0.9995, 0.3324, 0.0141], ["Si", 0.167, 0.6665, 0.0562], ["Si", 0.3337, 0.0012, 0.0566], ["Si", 0.1669, 0.1665, 0.0558], ["Si", 0.3321, 0.499, 0.0552], ["Si", 0.4997, 0.8331, 0.0565], ["Si", 0.5002, 0.3337, 0.056], ["Si", 0.6669, 0.6664, 0.0554], ["Si", 0.8332, 0.9995, 0.0563], ["Si", 0.6669, 0.1678, 0.0562], ["Si", 0.8328, 0.5001, 0.0561], ["Si", 0.9993, 0.8331, 0.0564], ["Si", 0.0003, 0.3331, 0.0562], ["C", 0.1667, 0.5, 0.0703], ["C", 0.3333, 0.8333, 0.0703], ["C", 0.1667, 1.0, 0.0703], ["C", 0.3333, 0.3333, 0.0703], ["C", 0.5, 0.6667, 0.0703], ["C", 0.5, 0.1667, 0.0703], ["C", 0.6667, 0.5, 0.0703], ["C", 0.8333, 0.8333, 0.0703], ["C", 0.6667, 1.0, 0.0703], ["C", 0.8333, 0.3333, 0.0703], ["C", 0.0, 0.6667, 0.0703], ["C", 0.0, 0.1667, 0.0703], ["Si", 0.1667, 0.5, 0.1127], ["Si", 0.3333, 0.8333, 0.1127], ["Si", 0.1667, 1.0, 0.1127], ["Si", 0.3333, 0.3333, 0.1127], ["Si", 0.5, 0.6667, 0.1127], ["Si", 0.5, 0.1667, 0.1127], ["Si", 0.6667, 0.5, 0.1127], ["Si", 0.8333, 0.8333, 0.1127], ["Si", 0.6667, 1.0, 0.1127], ["Si", 0.8333, 0.3333, 0.1127], ["Si", 0.0, 0.6667, 0.1127], ["Si", 0.0, 0.1667, 0.1127], ["C", 0.1667, 0.6667, 0.1268], ["C", 0.3333, 0.0, 0.1268], ["C", 0.1667, 0.1667, 0.1268], ["C", 0.3333, 0.5, 0.1268], ["C", 0.5, 0.8333, 0.1268], ["C", 0.5, 0.3333, 0.1268], ["C", 0.6667, 0.6667, 0.1268], ["C", 0.8333, 0.0, 0.1268], ["C", 0.6667, 0.1667, 0.1268], ["C", 0.8333, 0.5, 0.1268], ["C", 0.0, 0.8333, 0.1268], ["C", 0.0, 0.3333, 0.1268], ["Si", 0.1667, 0.6667, 0.1691], ["Si", 0.3333, 0.0, 0.1691], ["Si", 0.1667, 0.1667, 0.1691], ["Si", 0.3333, 0.5, 0.1691], ["Si", 0.5, 0.8333, 0.1691], ["Si", 0.5, 0.3333, 0.1691], ["Si", 0.6667, 0.6667, 0.1691], ["Si", 0.8333, 0.0, 0.1691], ["Si", 0.6667, 0.1667, 0.1691], ["Si", 0.8333, 0.5, 0.1691], ["Si", 0.0, 0.8333, 0.1691], ["Si", 0.0, 0.3333, 0.1691], ["C", 1.0, 0.5, 0.1831], ["C", 0.1667, 0.8333, 0.1831], ["C", 0.0, 0.0, 0.1831], ["C", 0.1667, 0.3333, 0.1831], ["C", 0.3333, 0.6667, 0.1831], ["C", 0.3333, 0.1667, 0.1831], ["C", 0.5, 0.5, 0.1831], ["C", 0.6667, 0.8333, 0.1831], ["C", 0.5, 1.0, 0.1831], ["C", 0.6667, 0.3333, 0.1831], ["C", 0.8333, 0.6667, 0.1831], ["C", 0.8333, 0.1667, 0.1831], ["Si", 1.0, 0.5, 0.2255], ["Si", 0.1667, 0.8333, 0.2255], ["Si", 0.0, 0.0, 0.2255], ["Si", 0.1667, 0.3333, 0.2255], ["Si", 0.3333, 0.6667, 0.2255], ["Si", 0.3333, 0.1667, 0.2255], ["Si", 0.5, 0.5, 0.2255], ["Si", 0.6667, 0.8333, 0.2255], ["Si", 0.5, 1.0, 0.2255], ["Si", 0.6667, 0.3333, 0.2255], ["Si", 0.8333, 0.6667, 0.2255], ["Si", 0.8333, 0.1667, 0.2255], ["C", 0.1667, 0.6667, 0.2396], ["C", 0.3333, 0.0, 0.2396], ["C", 0.1667, 0.1667, 0.2396], ["C", 0.3333, 0.5, 0.2396], ["C", 0.5, 0.8333, 0.2396], ["C", 0.5, 0.3333, 0.2396], ["C", 0.6667, 0.6667, 0.2396], ["C", 0.8333, 0.0, 0.2396], ["C", 0.6667, 0.1667, 0.2396], ["C", 0.8333, 0.5, 0.2396], ["C", 0.0, 0.8333, 0.2396], ["C", 0.0, 0.3333, 0.2396], ["H", 0.1667, 0.6667, 0.2635], ["H", 0.3333, 0.0, 0.2635], ["H", 0.1667, 0.1667, 0.2635], ["H", 0.3333, 0.5, 0.2635], ["H", 0.5, 0.8333, 0.2635], ["H", 0.5, 0.3333, 0.2635], ["H", 0.6667, 0.6667, 0.2635], ["H", 0.8333, 0.0, 0.2635], ["H", 0.6667, 0.1667, 0.2635], ["H", 0.8333, 0.5, 0.2635], ["H", 0.0, 0.8333, 0.2635], ["H", 0.0, 0.3333, 0.2635], ["O", 0.9153, 0.091, 0.9093], ["Zr", 0.8556, 0.4639, 0.931], ["O", 0.8272, 0.1671, 0.6504], ["O", 0.3308, 0.1845, 0.837], ["Zr", 0.1368, 0.2928, 0.6942], ["O", 0.1252, 0.6003, 0.8528], ["O", 0.6654, 0.3483, 0.9618], ["O", 0.3821, 0.0149, 0.7008], ["O", 0.5982, 0.6228, 0.7287], ["O", 0.3599, 0.9151, 0.8632], ["O", 0.913, 0.3489, 0.9067], ["Zr", 0.862, 0.2075, 0.7358], ["O", 0.57, 0.1397, 0.7573], ["O", 0.6391, 0.1456, 0.871], ["O", 0.35, 0.166, 0.6504], ["Zr", 0.5567, 0.295, 0.8652], ["O", 0.8428, 0.6835, 0.6502], ["O", 0.0863, 0.298, 0.7459], ["O", 0.5043, 0.5229, 0.6515], ["Zr", 0.1222, 0.1342, 0.7591], ["O", 0.994, 0.8526, 0.7071], ["O", 0.4763, 0.7024, 0.8556], ["O", 0.6848, 0.666, 0.7843], ["Ge", 0.9708, 0.1429, 0.9458], ["O", 0.4922, 0.8256, 0.6956], ["O", 0.8869, 0.4086, 0.7505], ["Ge", 0.9493, 0.5636, 0.7263], ["Ge", 0.3007, 0.0227, 0.8123], ["O", 0.67, 0.3951, 0.9036], ["O", 0.389, 0.7507, 0.7574], ["Zr", 0.7108, 0.9948, 0.6838], ["O", 0.6968, 0.9817, 0.7345], ["Ge", 0.1111, 0.4603, 0.8307], ["Zr", 0.5509, 0.9445, 0.7676], ["O", 0.7224, 0.1911, 0.6983], ["Ge", 0.3938, 0.9742, 0.901], ["O", 0.1754, 0.8528, 0.9659], ["O", 0.2348, 0.4027, 0.8443], ["O", 0.2197, 0.8412, 0.9107], ["Zr", 0.8719, 0.8801, 0.8708], ["O", 0.3524, 0.6909, 0.962], ["Zr", 0.1062, 0.7643, 0.8676], ["O", 0.9925, 0.4932, 0.9643], ["Zr", 0.4316, 0.1831, 0.7338], ["O", 0.3089, 0.5034, 0.7076], ["O", 0.0413, 0.9165, 0.8946], ["Zr", 0.2412, 0.5438, 0.7537], ["O", 0.8938, 0.6638, 0.748], ["O", 0.5006, 0.4892, 0.9613], ["O", 0.1433, 0.8923, 0.8288], ["Ge", 0.7779, 0.6512, 0.8201], ["O", 0.98, 0.479, 0.6491], ["O", 0.9913, 0.9909, 0.6505], ["O", 0.9185, 0.973, 0.7661], ["Zr", 0.0344, 0.823, 0.9352], ["Ge", 0.4912, 0.1637, 0.6708], ["Ge", 0.5442, 0.5961, 0.872], ["O", 0.4509, 0.4247, 0.8905], ["O", 0.2449, 0.1952, 0.722], ["Zr", 0.4927, 0.3389, 0.934], ["O", 0.5278, 0.2951, 0.6989], ["O", 0.9909, 0.9945, 0.962], ["O", 0.4987, 0.9976, 0.9648], ["Zr", 0.8492, 0.1973, 0.8774], ["O", 0.9383, 0.3016, 0.8374], ["O", 0.6928, 0.7317, 0.8918], ["Zr", 0.7222, 0.3326, 0.7867], ["O", 0.5063, 0.0154, 0.6513], ["O", 0.2774, 0.0822, 0.7759], ["O", 0.3341, 0.673, 0.6527], ["Zr", 0.8193, 0.7916, 0.7378], ["O", 0.8325, 0.1583, 0.9638], ["O", 0.8253, 0.5308, 0.8039], ["O", 0.6685, 0.3113, 0.6505], ["O", 0.4308, 0.9682, 0.8076], ["Ge", 0.9092, 0.8357, 0.6732], ["O", 0.1308, 0.2941, 0.9606], ["O", 0.9691, 0.6467, 0.9086], ["O", 0.6542, 0.8423, 0.9624], ["Ge", 0.5038, 0.8501, 0.9485], ["O", 0.1809, 0.8281, 0.6516], ["Ge", 0.5463, 0.5261, 0.763], ["O", 0.1433, 0.5118, 0.7934], ["O", 0.6353, 0.9103, 0.8046], ["O", 0.8389, 0.8467, 0.8233], ["O", 0.7516, 0.99, 0.8551], ["O", 0.6141, 0.5291, 0.8427], ["Zr", 0.4993, 0.6409, 0.6853], ["O", 0.5108, 0.904, 0.9111], ["O", 0.8955, 0.7017, 0.8546], ["O", 0.3521, 0.1834, 0.9623], ["Zr", 0.5335, 0.9061, 0.8449], ["O", 0.6566, 0.8461, 0.6487], ["O", 0.6096, 0.269, 0.8238], ["Zr", 0.8631, 0.0465, 0.8109], ["O", 0.8064, 0.171, 0.783], ["O", 0.366, 0.4655, 0.7702], ["Ge", 0.1846, 0.2226, 0.8373], ["O", 0.1433, 0.6561, 0.7197], ["O", 0.8595, 0.6713, 0.9617], ["Ge", 0.8469, 0.3539, 0.6747], ["O", 0.0145, 0.1036, 0.8532], ["O", 0.7483, 0.8105, 0.6938], ["O", 0.8376, 0.4957, 0.6953], ["O", 0.4212, 0.1512, 0.9013], ["O", 0.1003, 0.186, 0.8015], ["O", 0.9933, 0.3645, 0.6993], ["Zr", 0.2906, 0.7997, 0.6849], ["O", 0.932, 0.103, 0.7042], ["O", 0.1646, 0.322, 0.651], ["O", 0.5668, 0.372, 0.7623]]}, "definitions": "The barrier for holes is the channel's valence edge less the insulator's, and that for electrons is the insulator's conduction edge less the channel's. By our own rule, the glass's valence edge passes over one filled level for every 20 anions, which in oxides usually puts it 0.2 to 0.7 eV under the highest, and with nitrogen can put it further. Its conduction edge passes over up to as many empty levels that are spread over fewer than ten atoms.", "run_times": ["r²SCAN and HSE06 on the channel's crystal (8 atoms): 8 s on 16 vCPUs (Intel Xeon).", "melt, quench and vibrations of the glass with PET-MAD, 6 runs (105 atoms): 1,960 to 2,184 s each on 4 vCPUs (AMD EPYC).", "r²SCAN relaxation of the glass in the DFT code, 6 runs (105 atoms): 187 to 581 s each on 16 vCPUs (AMD EPYC, Intel Xeon).", "levels of the glass in the DFT code, once with HSE06 and twice with dielectric-dependent PBE0, 6 runs (105 atoms): 316 to 490 s each on 16 vCPUs (AMD EPYC).", "melt and quench of the insulator on the channel with PET-MAD, 10 runs (279 atoms): 527 to 1,954 s each on 16 vCPUs (AMD EPYC, Intel Xeon).", "r²SCAN relaxation of the stack in the DFT code, 10 runs (375 atoms): 231 to 490 s each on 16 vCPUs (Intel Xeon)."]}